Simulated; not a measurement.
{"formula": "SnMoO2", "space_group": "C2/m", "property": "surface energy and work function", "of": {"face": "(1 1 0)", "terminations": ["Sn, with O at 0.28 Å beneath it as cut", "O, with Mo at 1.09 Å beneath it as cut"]}, "method": {"name": "r²SCAN+rVV10 on a slab", "program": "dft"}, "notes": ["The cut breaks 9.5 Mo–O (2.13 Å), 4.8 Sn–O (2.30 Å) and 4.8 Sn–Sn (3.05 Å) bonds per nm², for the two new faces together.", "The slab's two sides differ, so its energy and stress are their means, and any pair of numbers is in the order of the terminations.", "In r²SCAN+U+rVV10 (U = 2.7 eV on Mo) the crystal is a metal. Here it's relaxed and cut without the U, which our slabs keep only for closed shells, or for magnets with a clear gap. The slab's d or f electrons may still have settled in other orbitals than the crystal's, which isn't checked directly.", "The slab is bare and stoichiometric. A learned potential (PET-OMat) chose its cut and starting positions, from which r²SCAN+rVV10 relaxed it, with its middle held.", "The values leave out spin–orbit coupling.", "The remaining notes are on the crystal's structure and ground state.", "A non-collinear magnetic order, of which none was calculated, may be lower.", "Without a U, r²SCAN+rVV10 can turn an insulating oxide or halide with moments into a metal.", "r²SCAN+rVV10 can give a metal moments that are too large, or that the real one lacks, and can choose the wrong order."], "caution": "Some of these results are doubtful; see the notes after them.", "structure": {"cell": {"a": 5.156, "b": 3.276, "c": 6.995, "beta": 102.17}, "sites": [["Sn", "2a", 0, 0, 0], ["Mo", "2d", 0, 0.5, 0.5], ["O", "4i", 0.1025, 0, 0.3363]], "relaxed_in": "r²SCAN+rVV10", "starting_structure": "a calculated one from the Alexandria database", "slab": {"atoms": 32, "thickness_A": 11.0, "surface_cell": {"a": 6.11, "b": 7.12, "gamma": 75.3}}}, "values": {"mean_surface_energy_J_per_m2": null, "work_function_eV": null}, "ground_state": {"method": "r²SCAN+rVV10", "program": "dft", "energy_above_hull_meV_per_atom": 242, "magnetic_order": "antiferromagnetic"}, "notes_on_the_results": {"notes": ["The slab, or the cell that it's set against, may not have kept the crystal's state of spins and orbitals. So its figures are unreliable, and none is given as a value.", "The remaining notes are on the crystal's structure and ground state.", "The crystal's relaxation began in space group P3m1 with 4 atoms in the primitive cell, and didn't keep that symmetry."], "on_the_method": {"known_error": "None applies, since it gives no value."}}, "run_times": {"this_property": ["The learned potential PET-OMat, first guess at the structure, which DFT may not use (8 atoms): 8 s on 4 vCPUs (Intel Xeon).", "The learned potential PET-OMat, screening and relaxations of candidate slabs, 3 runs (at most 96 atoms): from 64 s (1 face) to 4.4 min (14 faces) on 16 vCPUs (AMD EPYC), summing to 7.1 min.", "r²SCAN+rVV10 relaxation in a fixed cell (16 atoms, 77 k-points, spin-polarised, cell with vacuum, 19 steps): 8 s on one H100 GPU.", "r²SCAN+rVV10 relaxation in a fixed cell, 4 runs (spin-polarised, cell with vacuum): from 2.2 min (32 atoms, 44 k-points, 11 steps) to 15 min (64 atoms, 18 k-points, 29 steps) on 16 vCPUs, summing to 33 min.", "r²SCAN+rVV10 single point (16 atoms, 187 k-points, spin-polarised, cell with vacuum): 8.7 min on 4 vCPUs (AMD EPYC 7R43).", "r²SCAN+rVV10 single point (8 atoms, 1,870 k-points, spin-polarised): 4 s on one H100 GPU.", "r²SCAN+rVV10 single point, 8 runs (spin-polarised): from 36 s (8 atoms, 1,728 k-points) to 4.3 min (40 atoms, 72 k-points, cell with vacuum) on 16 vCPUs, summing to 15 min.", "Together these used 15 vCPU-hours and 12 s of an H100.", "These runs were for 5 cuts of its faces together."]}}